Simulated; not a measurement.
{"series": "Capture at the levels of V_Si–v_C in 4H-SiC", "what_changes": "the charge", "about": "These values are gathered from the members' own records, and the series may have further members that aren't given here. A pair of members is compared in the methods that have both. The methods disagree on it if two put it in opposite orders, each by more than any stated margin, and it's otherwise too close to tell if one is within that margin. Signs are counted likewise. A percentage is null where the mean size is within the margin. Agreement between methods doesn't show that they're right.", "quantities": [{"quantity": "the level above the valence band, in eV", "methods_and_checks": ["DFT, in supercells of 120 to 224 sites, with the screened hybrid HSE06, r²SCAN with 1/ε∞ of exact exchange (DD-r²SCAN), the middle-range hybrid HISS and plain r²SCAN. Each has its own band edges and its own curves, along the line between the two charges' minima. A small v is a vacancy. HSE06's levels passed their lab check, missing 55 measured ones, mostly in Si, Ge and GaN, by 0.13 eV on average (10% of the gap), while HISS's and r²SCAN's failed it. HSE06's differences within a host missed by 0.14 eV, nearly their own mean size, its only three in oxides were about 0.4 eV too shallow, and no gate oxide or silicon nitride was checked."], "members": [{"member": "(+1/0)", "note": "It lies on the hexagonal site of C and the hexagonal site of Si. Its own record has further notes.", "HSE06": 1.48, "DD-r²SCAN": 1.62, "HISS": 1.86, "r²SCAN": 1.06}, {"member": "(0/-1)", "note": "It lies on the hexagonal site of C and the hexagonal site of Si. Its own record has further notes.", "HSE06": 1.69, "DD-r²SCAN": 1.89, "HISS": 2.1, "r²SCAN": 1.27}], "agreement": {"margin": 0.03, "all methods": {"on_each_member's_sign": {"agree": 2, "disagree": 0}, "on_each_pair's_order": {"disagree": 0}}, "DD-r²SCAN against HSE06": {"on_each_member's_sign": {"agree": 2, "disagree": 0}, "on_each_pair's_order": {"disagree": 0}, "mean_difference": 0.17, "mean_absolute_difference_as_percent_of_the_mean_size": 10.7, "mean_absolute_difference_in_changes_between_members_as_percent_of_their_mean_size": 28.6}, "HISS against HSE06": {"on_each_member's_sign": {"agree": 2, "disagree": 0}, "on_each_pair's_order": {"disagree": 0}, "mean_difference": 0.395, "mean_absolute_difference_as_percent_of_the_mean_size": 24.9, "mean_absolute_difference_in_changes_between_members_as_percent_of_their_mean_size": 14.3}, "r²SCAN against HSE06": {"on_each_member's_sign": {"agree": 2, "disagree": 0}, "on_each_pair's_order": {"disagree": 0}, "mean_difference": -0.42, "mean_absolute_difference_as_percent_of_the_mean_size": 26.5, "mean_absolute_difference_in_changes_between_members_as_percent_of_their_mean_size": 0.0}}}, {"quantity": "the mean of the two charges' relaxation energies, in eV", "methods_and_checks": ["DFT, in supercells of 120 to 224 sites, with the screened hybrid HSE06, r²SCAN with 1/ε∞ of exact exchange (DD-r²SCAN), the middle-range hybrid HISS and plain r²SCAN. Each has its own band edges and its own curves, along the line between the two charges' minima. A small v is a vacancy. These missed their lab check: 20 in HSE06, mostly in GaN, were too large by 0.17 eV on average (53% of their mean), as an offset and not a factor, though changes within a host were good to 28%."], "members": [{"member": "(+1/0)", "note": "It lies on the hexagonal site of C and the hexagonal site of Si. Its own record has further notes.", "HSE06": 0.52, "DD-r²SCAN": 0.5, "HISS": 0.57, "r²SCAN": 0.46}, {"member": "(0/-1)", "note": "It lies on the hexagonal site of C and the hexagonal site of Si. Its own record has further notes.", "HSE06": 0.62, "DD-r²SCAN": 0.64, "HISS": 0.58, "r²SCAN": 0.49}], "agreement": {"margin": 0.03, "all methods": {"on_each_member's_sign": {"agree": 2, "disagree": 0}, "on_each_pair's_order": {"agree": 0, "disagree": 0}}, "DD-r²SCAN against HSE06": {"on_each_member's_sign": {"agree": 2, "disagree": 0}, "on_each_pair's_order": {"disagree": 0}, "mean_difference": 0.0, "mean_absolute_difference_as_percent_of_the_mean_size": 3.5, "mean_absolute_difference_in_changes_between_members_as_percent_of_their_mean_size": 40.0}, "HISS against HSE06": {"on_each_member's_sign": {"agree": 2, "disagree": 0}, "on_each_pair's_order": {"agree": 0, "disagree": 0}, "mean_difference": 0.005, "mean_absolute_difference_as_percent_of_the_mean_size": 7.9, "mean_absolute_difference_in_changes_between_members_as_percent_of_their_mean_size": 90.0}, "r²SCAN against HSE06": {"on_each_member's_sign": {"agree": 2, "disagree": 0}, "on_each_pair's_order": {"agree": 0, "disagree": 0}, "mean_difference": -0.095, "mean_absolute_difference_as_percent_of_the_mean_size": 16.7, "mean_absolute_difference_in_changes_between_members_as_percent_of_their_mean_size": 70.0}}}, {"quantity": "the classical barrier to capturing an electron, in eV, where the level is in the gap and the curves give one under 2.5", "methods_and_checks": ["DFT, in supercells of 120 to 224 sites, with the screened hybrid HSE06, r²SCAN with 1/ε∞ of exact exchange (DD-r²SCAN), the middle-range hybrid HISS and plain r²SCAN. Each has its own band edges and its own curves, along the line between the two charges' minima. A small v is a vacancy. These missed their lab check: half of 16 in HSE06 were 0.12 to 2.3 eV where the measured activation energy is under 0.09, so a high one doesn't show that the real capture is slow."], "members": [{"member": "(+1/0)", "note": "It lies on the hexagonal site of C and the hexagonal site of Si. Its own record has further notes. HSE06's, DD-r²SCAN's, HISS's and r²SCAN's rest on an extended curve."}, {"member": "(0/-1)", "note": "It lies on the hexagonal site of C and the hexagonal site of Si. Its own record has further notes."}]}, {"quantity": "the classical barrier to capturing a hole, in eV, where the level is in the gap and the curves give one under 2.5", "methods_and_checks": ["DFT, in supercells of 120 to 224 sites, with the screened hybrid HSE06, r²SCAN with 1/ε∞ of exact exchange (DD-r²SCAN), the middle-range hybrid HISS and plain r²SCAN. Each has its own band edges and its own curves, along the line between the two charges' minima. A small v is a vacancy. These missed their lab check: half of 16 in HSE06 were 0.12 to 2.3 eV where the measured activation energy is under 0.09, so a high one doesn't show that the real capture is slow."], "members": [{"member": "(+1/0)", "note": "It lies on the hexagonal site of C and the hexagonal site of Si. Its own record has further notes."}, {"member": "(0/-1)", "note": "It lies on the hexagonal site of C and the hexagonal site of Si. Its own record has further notes. HSE06's, DD-r²SCAN's, HISS's and r²SCAN's rest on an extended curve."}]}]}